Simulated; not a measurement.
{"formula": "PbBi6S10", "space_group": "R-3m", "property": "electric field gradients and quadrupole couplings", "method": {"name": "r²SCAN+rVV10", "program": "dft", "known_error": "In our tests on 74 crystals, 83 quadrupole couplings of various elements lay typically 10% from the measured ones, and within 25% four times in five, though small ones can be far off."}, "notes": ["The gradients are for atoms at rest. Vzz is the tensor's principal value of largest size. A coupling is the size of eQVzz/h, for the isotope's tabulated quadrupole moment Q (Stone, IAEA, INDC(NDS)-0833, 2021, and for Bi arXiv:2503.19488). A site's number counts its element's sites in the structure's order. The gradients are calculated with harder PAW data than usual, which can change the gradients at elements other than Bi by about a tenth.", "Spin–orbit coupling is left out, which can move the gradients at and beside Pb and Bi. In our tests it moved some heavy elements' by next to nothing, and Bi's in Bi₂Se₃ by over half.", "The remaining notes are on the crystal's structure and ground state.", "The ground state's two gaps alone don't show whether spin–orbit coupling has inverted the bands.", "Without spin–orbit coupling, the gap in r²SCAN+rVV10 of a compound of Pb, Bi or Po can be far wider than the real one, as it is in PbTe and Bi₂Te₃.", "With spin–orbit coupling a gap in r²SCAN+rVV10 is usually too narrow, unless the bands are inverted, so it needn't be nearer the real one than the gap without."], "values": {"sites": {"Pb": {"Vzz_1e21_V_per_m2": -2.03, "asymmetry": 0.0}, "Bi1": {"Vzz_1e21_V_per_m2": 3.16, "asymmetry": 0.0, "Vzz_axis": "along c", "isotope": "209Bi", "quadrupole_coupling_size_MHz": 32.3, "highest_NQR_line_MHz": 5.38}, "Bi2": {"Vzz_1e21_V_per_m2": 2.61, "asymmetry": 0.0, "Vzz_axis": "along c", "isotope": "209Bi", "quadrupole_coupling_size_MHz": 26.6, "highest_NQR_line_MHz": 4.44}, "Bi3": {"Vzz_1e21_V_per_m2": 3.19, "asymmetry": 0.0, "Vzz_axis": "along c", "isotope": "209Bi", "quadrupole_coupling_size_MHz": 32.5, "highest_NQR_line_MHz": 5.42}, "S1": {"Vzz_1e21_V_per_m2": -3.45, "asymmetry": 0.0, "isotope": "33S", "quadrupole_coupling_size_MHz": 5.79, "highest_NQR_line_MHz": 2.89}, "S2": {"Vzz_1e21_V_per_m2": 2.98, "asymmetry": 0.0, "isotope": "33S", "quadrupole_coupling_size_MHz": 5.01, "highest_NQR_line_MHz": 2.5}, "S3": {"Vzz_1e21_V_per_m2": -3.26, "asymmetry": 0.0, "isotope": "33S", "quadrupole_coupling_size_MHz": 5.47, "highest_NQR_line_MHz": 2.73}, "S4": {"Vzz_1e21_V_per_m2": 2.62, "asymmetry": 0.0, "isotope": "33S", "quadrupole_coupling_size_MHz": 4.39, "highest_NQR_line_MHz": 2.2}, "S5": {"Vzz_1e21_V_per_m2": -3.28, "asymmetry": 0.0, "isotope": "33S", "quadrupole_coupling_size_MHz": 5.5, "highest_NQR_line_MHz": 2.75}}}, "structure": {"cell": {"a": 4.034, "c": 94.577}, "sites": [["Pb", "3a", 0, 0, 0], ["Bi", "6c", 0, 0, 0.2355], ["Bi", "6c", 0, 0, 0.2947], ["Bi", "6c", 0, 0, 0.4704], ["S", "6c", 0, 0, 0.0536], ["S", "6c", 0, 0, 0.1174], ["S", "6c", 0, 0, 0.1812], ["S", "6c", 0, 0, 0.3523], ["S", "6c", 0, 0, 0.4161]], "relaxed_in": "r²SCAN+rVV10", "starting_structure": "a guess, made by putting other elements into another crystal's structure, and relaxing or resizing it with learned potentials"}, "ground_state": {"method": "r²SCAN+rVV10", "program": "dft", "energy_above_hull_meV_per_atom": 31, "magnetic_order": "none"}, "notes_on_the_results": {"notes": ["By Löwdin's projections, Bi1's p orbital along the axis of Vzz holds 0.72 electrons, and the two across it 0.74 each on average; Bi2's p orbital along the axis of Vzz holds 0.72 electrons, and the two across it 0.74 each on average; Bi3's p orbital along the axis of Vzz holds 0.72 electrons, and the two across it 0.74 each on average. These counts move charge from anions to cations, so they compare only between sites with like neighbours, and to about 0.03 electron. In our tests an imbalance of under 0.2 electron followed the gradient poorly."]}, "run_times": {"this_property": ["r²SCAN+rVV10 single point with electric field gradients (17 atoms, 100 k-points, 800 eV cutoff): 2.5 min on 4 vCPUs (Intel Xeon).", "r²SCAN+rVV10 single point (17 atoms, 100 k-points): 63 s on 4 vCPUs (Intel Xeon).", "Together these used 14 vCPU-minutes."]}}